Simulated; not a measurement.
{"series": "surface segregation, as the dopant changes (its sublattice: anion sites; crystal: AlN; face: (0001); cover: H; with one top atom in four uncovered)", "what_changes": "the dopant", "about": "These values are gathered from the members' own records, and the series may have further members that aren't given here. A pair of members is compared in the methods that have both. The methods disagree on it if two put it in opposite orders, each by more than any stated margin, and it's otherwise too close to tell if one is within that margin. Signs are counted likewise. A percentage is null where the mean size is within the margin. Agreement between methods doesn't show that they're right.", "quantities": [{"quantity": "the segregation energy from a deep layer to the lowest site in the outermost layer of the atoms that it replaces, with any cover left in place, in eV", "methods_and_checks": ["Plane-wave PAW DFT on slabs in VASP 6.6.1, with no zero-point terms. The structures were relaxed with r²SCAN+rVV10, and any other method is a single point on those. This sort of step missed our check against measurements. Against 6 measured segregation enthalpies on Si(001) and Ge(001), r²SCAN+rVV10 was off by 0.29 eV on average (53% of their mean size), and too low in 4. On the same structures the error was 0.30 eV (53%) in HSE06-D3(BJ), 0.26 eV (47%) in rev-vdW-DF2, 0.28 eV (51%) in RPBE. Of 9 differences over 0.3 eV between those cases, r²SCAN+rVV10 had the right sign in 8, and was off by 0.39 eV (72%) on average. The references are all one laboratory's, from growth that may not have reached equilibrium, and no compound was checked. These checks, and any counts of repeated searches, are from calculations in our DFT code, another code. On our DFT code's structures for 81 cases, VASP's barriers and energies differed from that code's by a mean 0.016 eV in r²SCAN+rVV10 (1.4% of their mean size), by 0.009 eV or less in HSE06-D3(BJ) and RPBE (under 1%), and by 0.031 eV in rev-vdW-DF2 (3%). In the 38 quickest of 64 cases that were repeated whole, r²SCAN+rVV10's values differed by a median 0.013 eV (1%). But three of those searches ended with another path or site, and had values up to fourfold, or 1.5 eV, apart. RPBE has no dispersion term, so can put a state that dispersion binds, as it does a large adsorbed molecule, far too high. The methods' agreement is therefore also counted without it. "], "members": [{"member": "As", "note": "Its own record lists a doubt.", "r²SCAN+rVV10": -3.06, "HSE06-D3(BJ)": -2.7, "rev-vdW-DF2": -2.95, "RPBE": -3.15}, {"member": "P", "note": "Its own record lists a doubt.", "r²SCAN+rVV10": -2.21, "HSE06-D3(BJ)": -1.99, "rev-vdW-DF2": -1.99, "RPBE": -1.95}, {"member": "Sb", "note": "Other bonds changed too, so its value isn't this step's."}], "agreement": {"margin": 0.03, "all methods but RPBE": {"on_each_member's_sign": {"agree": 2, "disagree": 0}, "on_each_pair's_order": {"agree": 1, "disagree": 0}}, "all methods": {"on_each_member's_sign": {"agree": 2, "disagree": 0}, "on_each_pair's_order": {"agree": 1, "disagree": 0}}, "HSE06-D3(BJ) against r²SCAN+rVV10": {"on_each_member's_sign": {"agree": 2, "disagree": 0}, "on_each_pair's_order": {"agree": 1, "disagree": 0}, "mean_difference": 0.29, "mean_absolute_difference_as_percent_of_the_mean_size": 11.0, "mean_absolute_difference_in_changes_between_members_as_percent_of_their_mean_size": 16.5}, "rev-vdW-DF2 against r²SCAN+rVV10": {"on_each_member's_sign": {"agree": 2, "disagree": 0}, "on_each_pair's_order": {"agree": 1, "disagree": 0}, "mean_difference": 0.165, "mean_absolute_difference_as_percent_of_the_mean_size": 6.3, "mean_absolute_difference_in_changes_between_members_as_percent_of_their_mean_size": 12.9}, "RPBE against r²SCAN+rVV10": {"on_each_member's_sign": {"agree": 2, "disagree": 0}, "on_each_pair's_order": {"agree": 1, "disagree": 0}, "mean_difference": 0.085, "mean_absolute_difference_as_percent_of_the_mean_size": 6.6, "mean_absolute_difference_in_changes_between_members_as_percent_of_their_mean_size": 41.2}}}, {"quantity": "the segregation energy from a deep layer to the lowest site in the second outermost layer of the atoms that it replaces, with any cover left in place, in eV", "methods_and_checks": ["Plane-wave PAW DFT on slabs in VASP 6.6.1, with no zero-point terms. The structures were relaxed with r²SCAN+rVV10, and any other method is a single point on those. This sort of step missed our check against measurements. Against 6 measured segregation enthalpies on Si(001) and Ge(001), r²SCAN+rVV10 was off by 0.29 eV on average (53% of their mean size), and too low in 4. On the same structures the error was 0.30 eV (53%) in HSE06-D3(BJ), 0.26 eV (47%) in rev-vdW-DF2, 0.28 eV (51%) in RPBE. Of 9 differences over 0.3 eV between those cases, r²SCAN+rVV10 had the right sign in 8, and was off by 0.39 eV (72%) on average. The references are all one laboratory's, from growth that may not have reached equilibrium, and no compound was checked. These checks, and any counts of repeated searches, are from calculations in our DFT code, another code. On our DFT code's structures for 81 cases, VASP's barriers and energies differed from that code's by a mean 0.016 eV in r²SCAN+rVV10 (1.4% of their mean size), by 0.009 eV or less in HSE06-D3(BJ) and RPBE (under 1%), and by 0.031 eV in rev-vdW-DF2 (3%). In the 38 quickest of 64 cases that were repeated whole, r²SCAN+rVV10's values differed by a median 0.013 eV (1%). But three of those searches ended with another path or site, and had values up to fourfold, or 1.5 eV, apart. RPBE has no dispersion term, so can put a state that dispersion binds, as it does a large adsorbed molecule, far too high. The methods' agreement is therefore also counted without it. "], "members": [{"member": "As", "note": "Its own record lists a doubt.", "r²SCAN+rVV10": -0.61, "HSE06-D3(BJ)": -0.57, "rev-vdW-DF2": -0.58, "RPBE": -0.62}, {"member": "P", "note": "Its own record lists a doubt.", "r²SCAN+rVV10": -0.53, "HSE06-D3(BJ)": -0.49, "rev-vdW-DF2": -0.5, "RPBE": -0.54}, {"member": "Sb", "note": "Its own record lists a doubt.", "r²SCAN+rVV10": -0.91, "HSE06-D3(BJ)": -0.84, "rev-vdW-DF2": -0.89, "RPBE": -0.95}], "agreement": {"margin": 0.03, "all methods but RPBE": {"on_each_member's_sign": {"agree": 3, "disagree": 0}, "on_each_pair's_order": {"agree": 3, "disagree": 0}}, "all methods": {"on_each_member's_sign": {"agree": 3, "disagree": 0}, "on_each_pair's_order": {"agree": 3, "disagree": 0}}, "HSE06-D3(BJ) against r²SCAN+rVV10": {"on_each_member's_sign": {"agree": 3, "disagree": 0}, "on_each_pair's_order": {"agree": 3, "disagree": 0}, "mean_difference": 0.05, "mean_absolute_difference_as_percent_of_the_mean_size": 7.3, "mean_absolute_difference_in_changes_between_members_as_percent_of_their_mean_size": 7.9}, "rev-vdW-DF2 against r²SCAN+rVV10": {"on_each_member's_sign": {"agree": 3, "disagree": 0}, "on_each_pair's_order": {"agree": 3, "disagree": 0}, "mean_difference": 0.0267, "mean_absolute_difference_as_percent_of_the_mean_size": 3.9, "mean_absolute_difference_in_changes_between_members_as_percent_of_their_mean_size": 2.6}, "RPBE against r²SCAN+rVV10": {"on_each_member's_sign": {"agree": 3, "disagree": 0}, "on_each_pair's_order": {"agree": 3, "disagree": 0}, "mean_difference": -0.02, "mean_absolute_difference_as_percent_of_the_mean_size": 2.9, "mean_absolute_difference_in_changes_between_members_as_percent_of_their_mean_size": 7.9}}}]}